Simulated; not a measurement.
{"formula": "NaSrScCl6", "space_group": "P-31c", "property": "spin–orbit splittings at the band edges", "method": {"name": "r²SCAN with spin–orbit coupling", "program": "dft", "known_error": "In our tests on 11 semiconductors with no atom heavier than tellurium, r²SCAN's split-off energies were typically 5% under the measured ones (in Carrier and Wei, arXiv:cond-mat/0403409), while its gaps are usually too narrow, and its spin splittings have had only one test against measurement (Sakano et al., arXiv:1205.3005)."}, "notes": ["The bands, and so the gap, were made self-consistent with spin–orbit coupling, with no atom moved.", "The crystal has an inversion, which with time reversal keeps every level twofold, so no band's spins are split.", "The remaining notes are on the crystal's structure and ground state.", "The gap of a halide in r²SCAN+rVV10 is typically 25 to 35% too narrow, by our tests."], "values": {"r²SCAN_gap_without_the_coupling_eV": 4.29, "r²SCAN_gap_with_the_coupling_eV": 4.28, "valence_top_at": "Γ", "conduction_bottom_at": "M", "valence_spin_splitting_meV": 0, "valence_spin_splitting_coefficient_α_eV_Å": 0, "conduction_spin_splitting_meV": 0, "conduction_spin_splitting_coefficient_α_eV_Å": 0}, "structure": {"cell": {"a": 6.937, "c": 11.582}, "sites": [["Na", "2b", 0, 0, 0], ["Sr", "2c", "1/3", "2/3", 0.25], ["Sc", "2d", "2/3", "1/3", 0.25], ["Cl", "12i", 0.0425, 0.3685, 0.6264]], "relaxed_in": "r²SCAN+rVV10", "starting_structure": "a calculated one from the Alexandria database"}, "ground_state": {"method": "r²SCAN+rVV10", "program": "dft", "energy_above_hull_meV_per_atom": 32, "magnetic_order": "none"}, "notes_on_the_results": {"notes": ["Without the coupling, the valence edge at Γ has three levels within 125 meV. With it, the second pair of levels there lies 126 meV lower than the first, and the third 133 meV lower. The closest fit to one threefold level has a split-off energy of 11 meV. That doesn't count as a value, since unrelated levels can fit so small an energy by chance.", "Without the coupling, the conduction edge isn't a threefold level that lies clear of the other bands, so it gets no split-off energy."]}, "run_times": {"this_property": ["r²SCAN single point, 2 runs (18 atoms): 11 s (32 k-points) and 19 s (81 k-points) on 4 vCPUs (Intel Xeon).", "r²SCAN single point with band energies (18 atoms, 32 k-points, bands at 25 k-points): 8 s on 16 vCPUs (Intel Xeon).", "r²SCAN single point with band energies (18 atoms, 32 k-points, bands at 17 k-points): 19 s on 4 vCPUs (Intel Xeon).", "r²SCAN+SOC single point with band energies (18 atoms, 32 k-points, with a search for the band edges over many further k-points): 23 s on 16 vCPUs (Intel Xeon).", "Together these used 12 vCPU-minutes."]}}